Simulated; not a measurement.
{"formula": "Rb4NaHg3F12", "space_group": "Im-3m", "property": "plasma frequency and Fermi velocity", "method": {"name": "r²SCAN", "program": "The DFT code and BoltzTraP2 26.3.1", "known_error": "In our tests on 28 metals, its plasma frequencies missed the measured ones by 13% in the median and were mostly too high, most of all in the magnets Fe and FeSn, at 1.7 and 2.6 times the measured."}, "notes": ["BoltzTraP2 interpolated the bands from 72 irreducible k-points. The sums over the Fermi surface are at 300 K, without spin–orbit coupling. The plasma frequency is Drude's, unscreened. All electrons are taken to have one mean free path λ, which isn't calculated. Correlations that make electrons heavier are left out.", "These are the figures of the magnetic order that is given, and can change much with that order.", "The remaining notes are on the crystal's structure and ground state.", "Without a U, r²SCAN can turn an insulating oxide or halide with moments into a metal.", "r²SCAN can give a metal moments that are too large, or that the real one lacks, and can choose the wrong order."], "caution": "The crystal's structure or ground state is in some doubt; see the notes after the results.", "values": {"plasma_frequency_eV": 1.27, "rms_fermi_velocity_1e5_m_per_s": 2.1, "resistivity_times_mean_free_path_1e-16_ohm_m2": 68.5, "spin_polarisation_of_current_percent": -99}, "structure": {"cell": {"a": 8.949}, "sites": [["Rb", "8c", 0.25, 0.25, 0.25], ["Na", "2a", 0, 0, 0], ["Hg", "6b", 0, 0.5, 0.5], ["F", "12d", 0.25, 0, 0.5], ["F", "12e", 0.2561, 0, 0]], "relaxed_in": "r²SCAN", "starting_structure": "a calculated one from the Alexandria database"}, "ground_state": {"method": "r²SCAN", "program": "dft", "energy_above_hull_meV_per_atom": 1, "magnetic_order": "ferromagnetic"}, "notes_on_the_results": {"notes": ["The mean plasma frequency is 0.10 eV for the majority spin and 1.27 eV for the minority spin, which add in squares. In these sums the two spins have 0.01 and 0.25 states per eV and atom, with root-mean-square velocities of 1.08 and 2.11 × 10⁵ m/s. With one relaxation time, the current's spin polarisation is 99%, in favour of the minority spin.", "The remaining notes are on the crystal's structure and ground state.", "The ground state's Fermi level lies about 0.3 eV below a gap of about 2.3 eV, with 1 hole between them for every 20 atoms. A functional without exact exchange, or a high symmetry, can spread out a carrier that the real crystal traps."]}, "run_times": {"this_property": ["r²SCAN single point with band energies, 5 runs (20 atoms, 7×7×7 k-mesh, spin-polarised): from 14 s (bands at 16 k-points) to 84 s (bands at 320 k-points) on 16 vCPUs, summing to 3.0 min.", "BoltzTraP2, band interpolation and Boltzmann transport, 3 runs (20 atoms, 6 bands): from 3 s (72 irreducible k-points) to 4 s (35 irreducible k-points) on 4 vCPUs (AMD EPYC), summing to 11 s.", "Together these used 48 vCPU-minutes."]}}